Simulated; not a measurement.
{"formula": "RuSbTe", "space_group": "Pmn2_1", "property": "optical response and colour of a metal", "method": {"name": "r²SCAN", "program": "dft", "known_error": "In our tests on 21 metals, its reflectance near 633 nm missed the measured one by 4 percentage points in the median, but by 19 to 28 in copper, TiN and AuAl₂, and in an earlier test by 38 in VN."}, "notes": ["The spectrum is that of independent particles, without local fields or spin–orbit coupling. The free electrons' damping isn't calculated, but taken as 0.1 eV. The transitions between bands are smeared by 0.1 eV, and their lifetimes, which would smooth peaks and dips, are left out.", "A reflectance is a flat surface's at normal incidence, and the colour is that of its mirror reflection in daylight. They and ε are means over polarisations. The film is free-standing and has that mean ε, and the sunlight is AM1.5G. The sphere is far smaller than the wavelength, and a value for a range is a mean over photon energy.", "The lowest plasmon is taken as the first energy at which ε₁ rises through zero with an ε₂ under 2, or under 5 if that zero is sharp. The strongest peak of energy loss can lie far higher."], "caution": "The crystal's structure or ground state is in some doubt; see the notes after the results.", "structure": {"cell": {"a": 3.675, "b": 6.573, "c": 5.613}, "sites": [["Ru", "2a", 0, 0.2466, 0], ["Sb", "2a", 0, 0.6041, 0.2054], ["Te", "2a", 0, 0.883, 0.802]], "relaxed_in": "r²SCAN", "starting_structure": "a calculated one from the Open Quantum Materials Database"}, "values": {"unscreened_plasma_energy_of_free_electrons_eV": 2.83, "least_unscreened_plasma_energy_over_polarisations_eV": 2.47, "polarisation_of_plasmon_and_onset": "along a", "lowest_plasmon_eV": 0.66, "interband_onset_eV": 0.64, "width_of_clear_window_above_plasmon_eV": 0.0, "reflectance_percent": {"450 nm": 47, "550 nm": 45, "633 nm": 42, "650 nm": 42}, "permittivity_at_633_nm": {"ε1": 16, "ε2": 11}, "interband_ε2": {"0.5 eV": 3.5, "0.75 eV": 3.7, "1 eV": 6.8, "1.25 eV": 8.2, "1.5 eV": 9.7, "2 eV": 11, "3 eV": 19, "5 eV": 12}, "colour_CIELAB": {"L*": 73, "a*": -2, "b*": -3, "C*": 4}, "sunlight_absorbed_by_an_opaque_piece_percent": 57, "daylight_through_a_10_nm_film_percent": 27, "width_of_hyperbolic_range_eV": 0.0, "absorption_of_a_small_sphere_in_water_um2_per_um3": {"400 to 700 nm": 6.5, "700 to 1350 nm": 2.8}, "mean_interband_ε2_from_800_to_2500_nm": 6.4}, "ground_state": {"method": "r²SCAN", "program": "dft", "energy_above_hull_meV_per_atom": 92, "magnetic_order": "none"}, "notes_on_the_results": {"notes": ["The free electrons' plasma energy is 2.83 eV (3.1 along a, 2.8 along b and 2.5 along c). The plasmon is given for light polarised along a, where the crystal conducts best. With the transitions between bands, the lowest plasmon lies at 0.66 eV, where that polarisation's ε₁ rises through zero and ε₂, with the free electrons' part, is 4.4. With such a loss a zero counts only if its width is under a fifth of its energy, and this one's width is 0.12 eV, which depends on the assumed damping. By axis, the lowest plasmons are: 0.66 eV along a, none under 8 eV (a zero at 0.62 eV is too damped) along b and none under 8 eV (a zero at 0.52 eV is too damped) along c.", "Up to 8 eV, the mean ε₂ of the transitions between bands has a local peak of 24 at 3.4 eV. For light polarised along a, the ε₂ of the transitions between bands first reaches 1 at 0.64 eV. It is over 1 at the plasmon, so no clear window, in which it would stay under 1, opens there.", "At 633 nm, depending on the polarisation, it reflects 45% along a, 39% along b and 40% along c, a contrast of 6 points.", "Between 0.5 and 5 eV, a small sphere of it in water absorbs with its most prominent peak at 0.62 eV, where its cross-section for each volume is 8.3 μm² per μm³ and ε is −3.3 + 4.9i for the polarisation that absorbs most. By 5 eV that cross-section has risen further, to 45. The sphere's plasmon needs ε₁ near −3.5 and a small ε₂.", "From 3.82 eV to 4.18 eV, ε₁ is negative for one polarisation and positive for another, and that is the widest of several such stretches. But to count as hyperbolic it has to be larger in size than ε₂ in both, and no such range is 0.05 eV wide. Within that stretch it comes nearest at 3.89 eV, where ε is −1.4 + 19i along a, −0.12 + 24i along b and 1.5 + 22i along c.", "The remaining notes are on the crystal's structure and ground state.", "The crystal lies 92 meV per atom above another structure of this formula, one from our own calculations in space group P2_1/c.", "Another structure of this formula, one from the Materials Project in space group P2_1/c, lies 74 meV per atom below the crystal."]}, "run_times": {"this_property": ["r²SCAN single point with independent-particle optics (6 atoms, 432 k-points, 216-point k-mesh for the optics, 97 bands, k·p interpolation between the k-points): 2.2 min on 4 vCPUs (Intel Xeon)."]}}